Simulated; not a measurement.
{"formula": "AuPSe4", "space_group": "P-1", "property": "band gap", "method": {"name": "HSE06, without phonons or spin–orbit coupling, but for the values that name the coupling", "program": "dft", "known_error": "In our tests on 150 semiconductors to which it gave 1 to 4 eV, HSE06 missed the measured gap by 0.3 eV on average, and was up to about 1 eV too narrow in ionic ones."}, "notes": ["HSE06's band edges were sought on its k-mesh, at points where the ground state's bands lie at or near their edges, and where its own levels pointed to a narrower gap. So a place that symmetry doesn't fix is usually taken from those bands, and is only rough.", "The change that spin–orbit coupling makes to the gap is from HSE06 made self-consistent with it.", "Coordinates of k are in the reciprocal axes of the conventional cell."], "caution": "The crystal's structure or ground state is in some doubt; see the notes after the results.", "structure": {"cell": {"a": 6.006, "b": 7.305, "c": 8.067, "alpha": 82.4, "beta": 96.17, "gamma": 80.42}, "sites": [["Au", "1a", 0, 0, 0], ["Au", "1h", 0.5, 0.5, 0.5], ["P", "2i", 0.1959, 0.7225, 0.739], ["Se", "2i", 0.1219, 0.2545, 0.1452], ["Se", "2i", 0.1552, 0.7496, 0.4615], ["Se", "2i", 0.331, 0.9574, 0.8402], ["Se", "2i", 0.4295, 0.4465, 0.7984]], "relaxed_in": "r²SCAN+rVV10", "starting_structure": "a calculated one from the Open Quantum Materials Database"}, "values": {"band_gap_eV": 1.63, "gap_type": "indirect", "valence_top_at": "zone-boundary point k = (0.5, 0, −0.5)", "conduction_bottom_at": "near k = (0.17, 0.13, 0.38)", "least_direct_gap_eV": 1.88, "least_direct_gap_at": "near k = (−0.27, 0.02, 0.51)", "band_gap_with_spin_orbit_eV": 1.65, "least_direct_gap_with_spin_orbit_eV": 1.9}, "ground_state": {"method": "r²SCAN+rVV10", "program": "dft", "energy_above_hull_meV_per_atom": 0, "band_gap_eV": 1.03, "band_gap_with_spin_orbit_eV": 1.04, "magnetic_order": "none"}, "notes_on_the_results": {"notes": ["The remaining notes are on the crystal's structure and ground state.", "The crystal's relaxation moved far from the starting structure."]}, "run_times": {"this_property": ["HSE06 single point with band energies (12 atoms, 60 k-points, bands at 10 k-points): 45 s on 32 vCPUs (AMD EPYC).", "HSE06 single point with band energies (12 atoms, 12 k-points, bands at 3 k-points): 26 s on 16 vCPUs (AMD EPYC).", "HSE06+SOC single point with band energies (12 atoms, 12 k-points, bands at 3 k-points): 1.8 min on 32 vCPUs (AMD EPYC).", "Together these used 87 vCPU-minutes."]}}